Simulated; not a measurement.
{"formula": "CsAl(NH2)4", "space_group": "P4/n", "property": "electric field gradients and quadrupole couplings", "method": {"name": "r²SCAN+rVV10", "program": "dft", "known_error": "In our tests on 74 crystals, 83 quadrupole couplings of various elements lay typically 10% from the measured ones, and within 25% four times in five, though small ones can be far off."}, "notes": ["The gradients are for atoms at rest. Vzz is the tensor's principal value of largest size. A coupling is the size of eQVzz/h, for the isotope's tabulated quadrupole moment Q (Stone, IAEA, INDC(NDS)-0833, 2021). A site's number counts its element's sites in the structure's order.", "Our tests had no ²H, and no ¹⁴N in a molecule. Where water or a CH₃, NH₃ or NH₄ group turns, a measured coupling is an average, and can be far smaller.", "The remaining notes are on the crystal's structure and ground state.", "The gap in r²SCAN+rVV10 is typically 20 to 30% too narrow, by our tests."], "structure": {"origin_choice": 2, "cell": {"a": 7.392, "c": 5.208}, "sites": [["Cs", "2c", 0.25, 0.25, 0.2486], ["Al", "2a", 0.25, 0.75, 0], ["N", "8g", 0.0763, 0.6696, 0.2284], ["H", "8g", 0.0341, 0.4101, 0.7958], ["H", "8g", 0.0702, 0.7279, 0.4043]], "relaxed_in": "r²SCAN+rVV10", "starting_structure": "a calculated one from the Materials Project"}, "values": {"sites": {"Cs": {"Vzz_1e21_V_per_m2": 5.93, "asymmetry": 0.0, "isotope": "133Cs", "quadrupole_coupling_size_MHz": 0.492, "highest_NQR_line_MHz": 0.105}, "Al": {"Vzz_1e21_V_per_m2": -0.89, "asymmetry": 0.0, "Vzz_axis": "along c", "isotope": "27Al", "quadrupole_coupling_size_MHz": 3.14, "highest_NQR_line_MHz": 0.943}, "N": {"Vzz_1e21_V_per_m2": -6.97, "asymmetry": 0.74, "isotope": "14N", "quadrupole_coupling_size_MHz": 3.45, "highest_NQR_line_MHz": 3.22}, "H1": {"Vzz_1e21_V_per_m2": 3.71, "asymmetry": 0.13, "isotope": "2H", "quadrupole_coupling_size_MHz": 0.257, "highest_NQR_line_MHz": 0.201}, "H2": {"Vzz_1e21_V_per_m2": 3.78, "asymmetry": 0.14, "isotope": "2H", "quadrupole_coupling_size_MHz": 0.261, "highest_NQR_line_MHz": 0.205}}}, "ground_state": {"method": "r²SCAN+rVV10", "program": "dft", "energy_above_hull_meV_per_atom": 0, "magnetic_order": "none"}, "notes_on_the_results": {"notes": ["By Löwdin's projections, Al's p orbital along the axis of Vzz holds 0.41 electrons, and the two across it 0.46 each on average. These counts move charge from anions to cations, so they compare only between sites with like neighbours, and to about 0.03 electron. In our tests an imbalance of under 0.2 electron followed the gradient poorly."]}, "run_times": {"this_property": ["r²SCAN+rVV10 single point with electric field gradients (28 atoms, 128 k-points): 6 s on 16 vCPUs (AMD EPYC).", "r²SCAN+rVV10 single point (28 atoms, 128 k-points): 7 s on 16 vCPUs (AMD EPYC).", "Together these used 3.5 vCPU-minutes."]}}